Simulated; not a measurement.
{"formula": "Sr3RhSb3", "space_group": "C2/m", "property": "electric field gradients and quadrupole couplings", "method": {"name": "r²SCAN+rVV10", "program": "dft", "known_error": "In our tests on 74 crystals, 83 quadrupole couplings of various elements lay typically 10% from the measured ones, and within 25% four times in five, though small ones can be far off."}, "notes": ["The gradients are for atoms at rest. Vzz is the tensor's principal value of largest size. A coupling is the size of eQVzz/h, for the isotope's tabulated quadrupole moment Q (Stone, IAEA, INDC(NDS)-0833, 2021). A site's number counts its element's sites in the structure's order.", "Spin–orbit coupling is left out, which can move the gradients at and beside Sb. In our tests it moved some heavy elements' by next to nothing, and Bi's in Bi₂Se₃ by over half."], "caution": "Some of these results are doubtful; see the notes after them.", "structure": {"cell": {"a": 12.035, "b": 4.537, "c": 16.285, "beta": 107.84}, "sites": [["Sr", "4i", 0.0249, 0, 0.2378], ["Sr", "4i", 0.1809, 0, 0.0837], ["Sr", "4i", 0.387, 0, 0.3933], ["Rh", "4i", 0.3192, 0, 0.6003], ["Sb", "4i", 0.1312, 0, 0.4572], ["Sb", "4i", 0.2513, 0, 0.7429], ["Sb", "4i", 0.4461, 0, 0.0669]], "relaxed_in": "r²SCAN+rVV10", "starting_structure": "a calculated one from the Alexandria database"}, "values": {"sites": {"Sr1": {"Vzz_1e21_V_per_m2": -2.64, "asymmetry": 0.07, "isotope": "87Sr", "quadrupole_coupling_size_MHz": 19.5, "highest_NQR_line_MHz": 3.24}, "Sr2": {"Vzz_1e21_V_per_m2": 2.26, "asymmetry": 0.42, "isotope": "87Sr", "quadrupole_coupling_size_MHz": 16.6, "highest_NQR_line_MHz": 2.73}, "Sr3": {"Vzz_1e21_V_per_m2": 3.58, "asymmetry": 0.23, "isotope": "87Sr", "quadrupole_coupling_size_MHz": 26.4, "highest_NQR_line_MHz": 4.38}, "Rh": {"Vzz_1e21_V_per_m2": 3.03, "asymmetry": 0.62}, "Sb1": {"Vzz_1e21_V_per_m2": 15.9, "asymmetry": 0.42, "Vzz_axis": "at 78° to its shortest bond (to Rh)", "isotope": "121Sb", "quadrupole_coupling_size_MHz": 209, "highest_NQR_line_MHz": 60.7}, "Sb2": {"Vzz_1e21_V_per_m2": 8.26, "asymmetry": 0.32, "Vzz_axis": "towards a neighbouring Rh", "isotope": "121Sb", "quadrupole_coupling_size_MHz": 108, "highest_NQR_line_MHz": 31.9}, "Sb3": {"Vzz_1e21_V_per_m2": 42.4, "asymmetry": 0.01, "Vzz_axis": "towards a neighbouring Sb", "isotope": "121Sb", "quadrupole_coupling_size_MHz": 556, "highest_NQR_line_MHz": 167}}}, "ground_state": {"method": "r²SCAN+rVV10", "program": "dft", "energy_above_hull_meV_per_atom": 107, "magnetic_order": "none"}, "notes_on_the_results": {"notes": ["By Löwdin's projections, Sb1's p orbital along the axis of Vzz holds 1.07 electrons, and the two across it 1.18 each on average; Sb2's p orbital along the axis of Vzz holds 1.21 electrons, and the two across it 1.31 each on average; Sb3's p orbital along the axis of Vzz holds 0.94 electrons, and the two across it 1.39 each on average. These counts move charge from anions to cations, so they compare only between sites with like neighbours, and to about 0.03 electron. In our tests such counts followed large changes of a gradient, but not always those of about 10%.", "At Sr1, Sr2, Sr3 and Rh, a coarser mesh of k-points may change the gradient by up to a quarter, or by 0.04 × 10²¹ V/m² where it is small."]}, "run_times": {"this_property": ["r²SCAN+rVV10 single point with electric field gradients, 2 runs (14 atoms): 34 s (225 k-points) and 54 s (480 k-points) on 16 vCPUs (Intel Xeon).", "r²SCAN+rVV10 single point (14 atoms, 225 k-points): 43 s on 16 vCPUs (Intel Xeon).", "Together these used 35 vCPU-minutes."]}}